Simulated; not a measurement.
{"formula": "ZrTiB4", "space_group": "Immm", "property": "plasma frequency and Fermi velocity", "method": {"name": "r²SCAN", "program": "The DFT code and BoltzTraP2 26.3.1", "known_error": "In our tests on 28 metals, its plasma frequencies missed the measured ones by 13% in the median and were mostly too high, most of all in the magnets Fe and FeSn, at 1.7 and 2.6 times the measured."}, "notes": ["BoltzTraP2 interpolated the bands from 1408 irreducible k-points. The sums over the Fermi surface are at 300 K, without spin–orbit coupling. The plasma frequency is Drude's, unscreened. All electrons are taken to have one mean free path λ, which isn't calculated. Correlations that make electrons heavier are left out."], "caution": "The crystal's structure or ground state is in some doubt; see the notes after the results.", "values": {"plasma_frequency_eV": 4.09, "rms_fermi_velocity_1e5_m_per_s": 7.52, "resistivity_times_mean_free_path_1e-16_ohm_m2": 22.9, "lowest_plasma_frequency_eV": 4.0, "highest_plasma_frequency_eV": 4.17, "resistivity_times_mean_free_path_along_best_axis_1e-16_ohm_m2": 22.0, "resistivity_times_mean_free_path_along_worst_axis_1e-16_ohm_m2": 25.0}, "structure": {"cell": {"a": 3.102, "b": 5.367, "c": 6.826}, "sites": [["Zr", "2a", 0, 0, 0], ["Ti", "2c", 0.5, 0.5, 0], ["B", "8l", 0, 0.3336, 0.2476]], "relaxed_in": "r²SCAN", "starting_structure": "a calculated one from the Alexandria database"}, "ground_state": {"method": "r²SCAN", "program": "dft", "energy_above_hull_meV_per_atom": 49, "magnetic_order": "none"}, "notes_on_the_results": {"notes": ["The plasma frequency is 4.17 eV along b, 4.10 along a and 4.00 along c, with a root mean square of 4.09. On their own k-mesh, these sums have 0.11 states per eV and atom at the Fermi level.", "The resistivity times λ is 22.0 × 10⁻¹⁶ Ω m² along b, 22.1 along a and 25.0 along c, with a harmonic mean of 22.9.", "The remaining notes are on the crystal's structure and ground state.", "Another structure of this formula, one from the Materials Project in space group P6/mmm, lies 31 meV per atom below the crystal."]}, "run_times": {"this_property": ["r²SCAN single point with band energies, 3 runs (6 atoms, 864 k-points): from 11 s (bands at 200 k-points) to 18 s (bands at 320 k-points) on 4 vCPUs (Intel Xeon), summing to 45 s.", "r²SCAN single point with band energies, 2 runs (6 atoms, 864 k-points): 4 s (bands at 1,408 k-points) and 8 s (bands at 578 k-points) on 16 vCPUs.", "BoltzTraP2, band interpolation and Boltzmann transport, 3 runs (6 atoms): from 8 s (2 bands, 200 irreducible k-points) to 23 s (3 bands, 1,408 irreducible k-points) on 4 vCPUs (AMD EPYC), summing to 41 s.", "Together these used 8.9 vCPU-minutes."]}}